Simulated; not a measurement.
{"formula": "Sr3Nb2O7", "space_group": "I4/mmm", "property": "surface energy and work function", "of": {"face": "(1 0 3)", "termination": "half a plane of O, with Sr at 0.20 Å beneath it as cut"}, "method": {"name": "r²SCAN on a slab", "program": "dft", "known_error": "In our r²SCAN tests, work functions were 0.2 eV too low on average and up to 0.7 (37 faces of 16 crystals), and five elements' mean surface energies within 21% of measurement; compounds' are untested."}, "notes": ["Those differ slightly, which adds to the error of any difference between the runs, and can by itself fail a check.", "The surface stress is rough: in our test on one face of a metal, it went from 0.8 to 1.9 N/m with the mesh and the thickness.", "The cut leaves half of one plane on each side, and a face that ends in a whole plane can have very different values.", "The cut breaks 29.0 Sr–O (2.73 to 2.85 Å) and 6.2 Nb–O (2.01 to 2.03 Å) bonds per nm², for the two new faces together.", "The slab is bare and stoichiometric. A learned potential (PET-OMat) chose its cut and starting positions, from which r²SCAN relaxed it. A reconstruction may have been missed, and no other thickness was tried."], "caution": "Some of these results are doubtful; see the notes after them.", "values": {"surface_energy_J_per_m2": 1.11, "work_function_eV": 2.78, "tensile_surface_stress_averaged_over_directions_N_per_m": 0.6, "outer_atoms_move_out_from_slab_middle_A": {"O": -0.1}}, "structure": {"cell": {"a": 4.022, "c": 20.754}, "sites": [["Sr", "2a", 0, 0, 0], ["Sr", "4e", 0, 0, 0.1862], ["Nb", "4e", 0, 0, 0.4024], ["O", "2b", 0, 0, 0.5], ["O", "4e", 0, 0, 0.3027], ["O", "8g", 0, 0.5, 0.0969]], "relaxed_in": "r²SCAN", "starting_structure": "a calculated one, made by putting other elements into a structure from the Materials Project or the Crystallography Open Database and relaxing it with the learned potential PET-OMat", "slab": {"atoms": 72, "thickness_A": 10.4, "surface_cell": {"a": 4.02, "b": 24.01, "gamma": 90.0}}}, "ground_state": {"method": "r²SCAN", "program": "dft", "energy_above_hull_meV_per_atom": 12, "magnetic_order": "none"}, "notes_on_the_results": {"notes": ["Relaxing moves O atoms by up to 1.3 Å, so the values are of a face that has rearranged, and may no longer end as it was cut."]}, "run_times": {"this_property": ["The learned potential PET-OMat, first guess at the structure, which DFT may not use (12 atoms): 11 s on 4 vCPUs (Intel Xeon).", "The learned potential PET-OMat, screening and relaxations of candidate slabs, 3 runs (at most 112 atoms): from 2.3 min (1 face) to 5.8 min (14 faces) on 16 vCPUs, summing to 10 min.", "r²SCAN relaxation in a fixed cell (24 atoms, 81 k-points, cell with vacuum, 4 steps): 43 s on 4 vCPUs (Intel Xeon 6975P-C).", "r²SCAN single point (24 atoms, 196 k-points, cell with vacuum): 46 s on 4 vCPUs (Intel Xeon 6975P-C).", "r²SCAN single point, 4 runs: from 87 s (12 atoms, 1,428 k-points) to 2.0 min (24 atoms, 714 k-points) on 4 vCPUs, summing to 6.8 min.", "r²SCAN single point, 3 runs (cell with vacuum): from 67 s to 2.2 min (both of those: 72 atoms, 42 k-points) on 16 vCPUs, summing to 4.7 min.", "r²SCAN relaxation in a fixed cell (36 atoms, 36 k-points, cell with vacuum, 9 steps): 7 s on one H100 GPU.", "r²SCAN relaxation in a fixed cell, 2 runs (72 atoms, 18 k-points, cell with vacuum): 2.5 min (8 steps) and 2.6 min (9 steps) on 16 vCPUs (AMD EPYC).", "Together these used 5.9 vCPU-hours and 7 s of an H100.", "These runs were for 4 cuts of its faces together."]}}